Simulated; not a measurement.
{"formula": "NaRuBr6", "space_group": "P4_2/m", "property": "magnetic ordering temperature, exchange couplings and magnons", "method": {"name": "r²SCAN+rVV10 fit to collinear orders' energies, with a classical Monte Carlo", "program": "The DFT code and UppASD 6.0.2", "known_error": "On insulators in our tests, it came within a quarter of the measured ordering temperature for 8 of 17, and was mostly too high."}, "notes": ["The couplings are from the energies of collinear orders, with the relaxed crystal held. 11 runs were made, in cells of up to 32 atoms. The k-meshes have 24 to 75 points.", "The Curie–Weiss temperature is much rougher than an ordering temperature, and can have the wrong sign where couplings compete.", "A coupling's neighbours are the number of such pairs that an atom of its first site has, on average.", "With the same couplings, quantum spins S would have mean-field and Curie–Weiss temperatures (S + 1)/S times as large as these classical ones.", "The remaining notes are on the crystal's structure and ground state.", "Without a U, the gap in r²SCAN+rVV10 of a compound with moments on an open d shell can be several times too narrow.", "r²SCAN+rVV10 can choose the wrong magnetic order, or give one to a crystal that really has none."], "caution": "Some of these results are doubtful; see the notes after them.", "structure": {"cell": {"a": 6.399, "c": 11.134}, "sites": [["Na", "2e", 0, 0, 0.25], ["Ru", "2c", 0, 0.5, 0], ["Br", "4j", 0.2184, 0.1826, 0], ["Br", "8k", 0.2323, 0.6492, 0.1556]], "relaxed_in": "r²SCAN+rVV10", "starting_structure": "a calculated one, made by putting other elements into a structure from the Materials Project or the Crystallography Open Database and relaxing it with the learned potential PET-OMat"}, "values": {"neel_temperature_K": 34, "mean_field_temperature_K": 88, "curie_weiss_temperature_K": -71, "model_keeps_the_order": true, "magnon_bandwidth_meV": 18, "fastest_magnon_speed_km_per_s": 12, "mean_spins_with_what_they_induce_μB": {"Ru": 3.0}, "chief_couplings": [{"pair": "Ru–Ru", "distance_Å": 6.4, "neighbours": 2, "spins": "opposed", "J_meV": -7.91}, {"pair": "Ru–Ru", "distance_Å": 6.4, "neighbours": 2, "spins": "opposed", "J_meV": -4.38}, {"pair": "Ru–Ru", "distance_Å": 7.17, "neighbours": 8, "spins": "half opposed", "J_meV": 1.02}, {"pair": "Ru–Ru", "distance_Å": 9.05, "neighbours": 2, "spins": "parallel", "J_meV": -0.94}]}, "ground_state": {"method": "r²SCAN+rVV10", "program": "dft", "energy_above_hull_meV_per_atom": 23, "magnetic_order": "antiferromagnetic"}, "notes_on_the_results": {"notes": ["They are fitted to E = −Σ J e·e over pairs of unit vectors, so a positive J favours parallel spins. There are 4 couplings, out to 9.0 Å, which take in those of longer bonds. The fit has no separate term for one bond within that reach, at 9.05 Å, so its coupling is either missing or taken in by others. The fit misses the energies by 0.39 meV per spin, where those energies span 29 meV per spin. So large a misfit could hide weak couplings that matter, so the results are rough.", "All of one atom's couplings add up to: Ru +22.7 meV. In such a sum each counts as positive where it favours this order. In the model, parallel spins lie 20 meV per spin above this order, with the structure held.", "In the model this order is stable against every small turn, so no spiral, canting or other order lies lower.", "In one direction its order has next to no stiffness, since its layers or chains are hardly coupled or since couplings cancel, and a lone layer or chain of such spins never quite orders. So the Monte Carlo's figure is only an estimate: the temperature at which the order spreads across the finite sample that was simulated, or across one of its layers. Whether and where the real crystal orders would depend on its anisotropy and on quantum fluctuations, which are left out.", "The magnons are from linear spin-wave theory without anisotropy. The lowest branch's long waves travel at up to 9.2 km/s. Another branch, with little or no gap, reaches 12 km/s, by the same theory in our own scripts. The second is taken as the magnons' speed.", "The remaining notes are on the crystal's structure and ground state.", "The ground state leaves out spin–orbit coupling, which is strong on Ru, and can change or remove the moments, and with them the order and any gap."]}, "run_times": {"this_property": ["r²SCAN+rVV10 single point, 11 runs (spin-polarised): from 12 s (32 atoms, 32 k-points) to 42 s (32 atoms, 24 k-points) on 16 vCPUs, summing to 5.1 min.", "UppASD, classical Heisenberg Monte Carlo temperature scan with the model's ground state and spin waves (4 spins and 28 couplings per cell, supercells of some thousands of spins): 57 s on 16 vCPUs (AMD EPYC).", "Together these used 97 vCPU-minutes."]}}